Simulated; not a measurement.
{"formula": "Ba4ZnTiTa2O12", "space_group": "I4_1/amd", "property": "band gap", "method": {"name": "HSE06, without phonons or spin–orbit coupling, but for the values that name the coupling", "program": "dft", "known_error": "In our tests on 25 oxides of early transition metals to which it gave 2 to 4 eV, HSE06 missed the measured gap, mostly an edge of absorption, by 0.4 eV on average, and was usually too wide."}, "notes": ["Whether the gap is direct is left open, since the calculated cell is nearly 4 copies of a smaller one, whose bands it folds together.", "The change that spin–orbit coupling makes to the gap is from HSE06 made self-consistent with it."], "caution": "The crystal's structure or ground state is in some doubt; see the notes after the results.", "values": {"band_gap_eV": 3.76, "gap_type": null, "least_direct_gap_eV": null, "band_gap_with_spin_orbit_eV": 3.72}, "structure": {"origin_choice": 2, "cell": {"a": 8.112, "c": 16.376}, "sites": [["Ba", "16f", 0.2432, 0, 0], ["Zn", "4a", 0, 0.75, 0.125], ["Ti", "4b", 0, 0.25, 0.375], ["Ta", "8e", 0, 0.25, 0.1264], ["O", "8e", 0, 0.25, 0.0091], ["O", "8e", 0, 0.25, 0.2548], ["O", "16h", 0, 0.0021, 0.3783], ["O", "16h", 0, 0.0091, 0.1298]], "relaxed_in": "r²SCAN", "starting_structure": "a calculated one from the Alexandria database"}, "ground_state": {"method": "r²SCAN", "program": "dft", "energy_above_hull_meV_per_atom": 8, "band_gap_eV": 2.55, "band_gap_with_spin_orbit_eV": 2.52, "magnetic_order": "none"}, "notes_on_the_results": {"notes": ["The remaining notes are on the crystal's structure and ground state.", "Learned potentials relaxed some other structures of this formula and put them higher, and DFT didn't calculate them, so one may still be lower."]}, "run_times": {"this_property": ["HSE06 single point with band energies, 2 runs (40 atoms): 24 s (9 k-points, bands at 1 k-point) and 52 s (16 k-points, bands at 4 k-points) on 16 vCPUs (AMD EPYC).", "HSE06+SOC single point with band energies (40 atoms, 9 k-points, bands at 1 k-point): 68 s on 32 vCPUs (AMD EPYC).", "Together these used 57 vCPU-minutes."]}}